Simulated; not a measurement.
{"formula": "C12H11Br2NO2", "space_group": "P-1", "property": "orbital make-up of the electronic states", "method": {"name": "r²SCAN+rVV10, with Löwdin's projections of the states", "program": "our DFT code", "known_error": "In our tests on 61 crystals, our DFT code and VASP agreed within 0.05 eV on a centre and 1 point on a share nine times in ten, but another choice of orbitals often changes a share by 10 to 60% of itself, and typically moves a centre by 0.1 eV, or by 0.3 for an early metal's d and 0.7 for a metal's p."}, "notes": ["Our DFT code projects the states on free atoms' orbitals, made orthogonal by Löwdin's method, and our own script averages over energy, so counts and shares are approximate.", "A shell's centre is the mean energy of the middle 80% of its filled states, over all its element's atoms, and its marks are the means around their 10% and 90% points. Its count includes its share of the bonds, so a formally empty shell has one too.", "Energies are from the valence-band top, and states are counted down to −12 eV. A shell may have gaps between its marks, so its centre is a mean and needn't be a level. Weight in a distant band can pull a mark far out, and the centre too.", "The shares of the highest filled and the lowest empty state are means over any states that are degenerate with them. Those within 0.3 eV can differ, since a flatter band nearby can outweigh that state.", "The rest of the states lies in shells that aren't named, such as most elements' outer s, or in no orbital, as between the atoms.", "These states are calculated without spin–orbit coupling, which would split Br 4p.", "The remaining notes are on the crystal's structure and ground state.", "In a crystal of molecules, the gap in r²SCAN+rVV10 was typically 35 to 45% narrower than by G₀W₀ in our tests."], "caution": "Some of these results are doubtful; see the notes after them.", "structure": {"cell": {"a": 7.241, "b": 7.599, "c": 11.144, "alpha": 92.63, "beta": 99.4, "gamma": 103.56}, "sites": [["C", "2i", 0.0999, 0.2881, 0.1792], ["C", "2i", 0.1706, 0.48, 0.2157], ["C", "2i", 0.1903, 0.3512, 0.9842], ["C", "2i", 0.1998, 0.2751, 0.871], ["C", "2i", 0.22, 0.1284, 0.6319], ["C", "2i", 0.2403, 0.6053, 0.1396], ["C", "2i", 0.2512, 0.5384, 0.0191], ["C", "2i", 0.2771, 0.3872, 0.7853], ["C", "2i", 0.2887, 0.0897, 0.5146], ["C", "2i", 0.3055, 0.8047, 0.1747], ["C", "2i", 0.3231, 0.6506, 0.9316], ["C", "2i", 0.3355, 0.5771, 0.8195], ["H", "2i", 0.0621, 0.0937, 0.6191], ["H", "2i", 0.1437, 0.1299, 0.8491], ["H", "2i", 0.2435, 0.9443, 0.4867], ["H", "2i", 0.2186, 0.8774, 0.1154], ["H", "2i", 0.2291, 0.1609, 0.4407], ["H", "2i", 0.2944, 0.8385, 0.2686], ["H", "2i", 0.2674, 0.0437, 0.7013], ["H", "2i", 0.3362, 0.4068, 0.6146], ["H", "2i", 0.3694, 0.7964, 0.9526], ["H", "2i", 0.4463, 0.1315, 0.5285], ["H", "2i", 0.4554, 0.8551, 0.1635], ["O", "2i", 0.029, 0.1704, 0.2395], ["O", "2i", 0.1146, 0.2331, 0.062], ["N", "2i", 0.2977, 0.318, 0.6762], ["Br", "2i", 0.1577, 0.5441, 0.38], ["Br", "2i", 0.4348, 0.7325, 0.7045]], "relaxed_in": "r²SCAN+rVV10", "starting_structure": "a measured one from the Crystallography Open Database"}, "values": {"filled_shells": {"C 2p": {"electrons_per_atom": 2.6, "centre_eV": -5.73, "lower_mark_eV": -9.7, "upper_mark_eV": -2.1}, "H 1s": {"electrons_per_atom": 0.7, "centre_eV": -5.96, "lower_mark_eV": -10.3, "upper_mark_eV": -3.5}, "O 2p": {"electrons_per_atom": 4.3, "centre_eV": -4.82, "lower_mark_eV": -8.6, "upper_mark_eV": -1.9}, "N 2p": {"electrons_per_atom": 3.6, "centre_eV": -5.78, "lower_mark_eV": -10.5, "upper_mark_eV": -0.5}, "Br 4p": {"electrons_per_atom": 5.0, "centre_eV": -3.31, "lower_mark_eV": -6.4, "upper_mark_eV": -1.8}}, "shares_within_0.3_eV_of_the_valence_band_top_percent": {"C 2p": 53, "N 2p": 28, "Br 4p": 9, "O 2p": 4, "H 1s": 4, "the rest": 2}, "shares_within_0.3_eV_of_the_conduction_band_bottom_percent": {"C 2p": 73, "O 2p": 13, "N 2p": 4, "H 1s": 4, "Br 4p": 2, "the rest": 4}, "shares_of_the_highest_filled_state_percent": {"C 2p": 53, "N 2p": 30, "Br 4p": 8, "O 2p": 4, "H 1s": 4, "the rest": 2}, "shares_of_the_lowest_empty_state_percent": {"C 2p": 73, "O 2p": 12, "H 1s": 4, "N 2p": 4, "Br 4p": 2, "the rest": 4}}, "ground_state": {"method": "r²SCAN+rVV10", "program": "our DFT code", "energy_above_hull_meV_per_atom": 248, "magnetic_order": "none"}, "notes_on_the_results": {"notes": ["What a shell has below the lowest energy that is counted, as in the 2s bands of N, O and F, is left out, so its count can be short. That limit may run through a band here, so the marks and centres of H 1s and N 2p may depend on it.", "The remaining notes are on the crystal's structure and ground state.", "Its volume ends 7% smaller than in the measured structure from which it began. The calculation leaves out thermal and zero-point expansion."]}, "run_times": {"this_property": ["Our DFT code, r²SCAN+rVV10 single point with density of states (56 atoms, 48 k-points, 320-point k-mesh for the density of states): 2.7 min on 16 vCPUs (Intel Xeon)."]}}